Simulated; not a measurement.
{"series": "On NiF₂(110), one Ni atom takes one CH₃ after another", "what_changes": "their number", "about": "These values are gathered from the members' own records, and the series may have further members that aren't given here. A pair of members is compared in the methods that have both. The methods disagree on it if two put it in opposite orders, each by more than any stated margin, and it's otherwise too close to tell if one is within that margin. Signs are counted likewise. A percentage is null where the mean size is within the margin. Agreement between methods doesn't show that they're right.", "quantities": [{"quantity": "the energy to take up the last ligand from its acid, in eV", "methods_and_checks": ["A model of a step in thermal atomic layer etching. Materials and reagents are varied systematically, so this pair needn't be a known or workable etch. Each value is the energy of its equation's right side less the left, so a large positive one is a very unfavourable step. What isn't in square brackets is a gas. Each gas is the one written molecule, though some would condense or form dimers, as those of Al and Ga do strongly. Plane-wave PAW DFT, with no zero-point terms. Learned potentials proposed the structures, r²SCAN+rVV10 converged them, and any other method is a single point on those. RPBE has no dispersion term, so can put a state that dispersion binds, as it does a large adsorbed molecule, far too high. This sort missed our check against the temperatures at which chlorosilanes and TiCl₄ begin to etch fluoride powders, which tests only an order. Over 17 cases, the energy of an atom's whole removal from one flat face in r²SCAN+rVV10 put 28 of 38 like pairs (74%) in the measured order, where the mark was 75% and chance gives 50%. Those cases rest on seven slabs, and no other ligand or sort of surface was tested. With two or more ligands on the atom, one search alone can miss a far lower form. "], "members": [{"member": "1", "note": "[surface] + CH₄ → [Ni with 1 CH₃] + HF.", "r²SCAN+rVV10": 2.32, "HSE06-D3(BJ)": 2.31, "rev-vdW-DF2": 1.83, "RPBE": 2.0, "ωB97M-V": 2.33}, {"member": "2", "note": "[Ni with 1 CH₃] + CH₄ → [Ni with 2 CH₃] + HF. The Ni ion's spin changes, on which methods differ much. HSE06-D3(BJ) is less sure here. Its own record lists a doubt.", "r²SCAN+rVV10": 2.26, "HSE06-D3(BJ)": 2.95, "rev-vdW-DF2": 1.01, "RPBE": 1.52, "ωB97M-V": 3.22}], "agreement": {"margin": 0.03, "all methods but RPBE": {"on_each_member's_sign": {"agree": 2, "disagree": 0}, "on_each_pair's_order": {"agree": 0, "disagree": 1}}, "all methods": {"on_each_member's_sign": {"agree": 2, "disagree": 0}, "on_each_pair's_order": {"agree": 0, "disagree": 1}}, "HSE06-D3(BJ) against r²SCAN+rVV10": {"on_each_member's_sign": {"agree": 2, "disagree": 0}, "on_each_pair's_order": {"agree": 0, "disagree": 1}, "mean_difference": 0.34, "mean_absolute_difference_as_percent_of_the_mean_size": 15.3, "mean_absolute_difference_in_changes_between_members_as_percent_of_their_mean_size": 1166.7}, "rev-vdW-DF2 against r²SCAN+rVV10": {"on_each_member's_sign": {"agree": 2, "disagree": 0}, "on_each_pair's_order": {"agree": 1, "disagree": 0}, "mean_difference": -0.87, "mean_absolute_difference_as_percent_of_the_mean_size": 38.0, "mean_absolute_difference_in_changes_between_members_as_percent_of_their_mean_size": 1266.7}, "ωB97M-V against r²SCAN+rVV10": {"on_each_member's_sign": {"agree": 2, "disagree": 0}, "on_each_pair's_order": {"agree": 0, "disagree": 1}, "mean_difference": 0.485, "mean_absolute_difference_as_percent_of_the_mean_size": 21.2, "mean_absolute_difference_in_changes_between_members_as_percent_of_their_mean_size": 1583.3}, "RPBE against r²SCAN+rVV10": {"on_each_member's_sign": {"agree": 2, "disagree": 0}, "on_each_pair's_order": {"agree": 1, "disagree": 0}, "mean_difference": -0.53, "mean_absolute_difference_as_percent_of_the_mean_size": 23.1, "mean_absolute_difference_in_changes_between_members_as_percent_of_their_mean_size": 700.0}}}, {"quantity": "the energy for the atom to leave with its ligands, in eV", "methods_and_checks": ["A model of a step in thermal atomic layer etching. Materials and reagents are varied systematically, so this pair needn't be a known or workable etch. Each value is the energy of its equation's right side less the left, so a large positive one is a very unfavourable step. What isn't in square brackets is a gas. Each gas is the one written molecule, though some would condense or form dimers, as those of Al and Ga do strongly. Plane-wave PAW DFT, with no zero-point terms. Learned potentials proposed the structures, r²SCAN+rVV10 converged them, and any other method is a single point on those. RPBE has no dispersion term, so can put a state that dispersion binds, as it does a large adsorbed molecule, far too high. This sort missed our check against the temperatures at which chlorosilanes and TiCl₄ begin to etch fluoride powders, which tests only an order. Over 17 cases, the energy of an atom's whole removal from one flat face in r²SCAN+rVV10 put 28 of 38 like pairs (74%) in the measured order, where the mark was 75% and chance gives 50%. Those cases rest on seven slabs, and no other ligand or sort of surface was tested. With two or more ligands on the atom, one search alone can miss a far lower form. "], "members": [{"member": "1", "note": "[Ni with 1 CH₃] → [vacancy] + NiF(CH₃). In r²SCAN+rVV10 the vacancy can heal by 0.9 eV. HSE06-D3(BJ) is less sure here.", "r²SCAN+rVV10": 4.47, "HSE06-D3(BJ)": 3.96, "rev-vdW-DF2": 3.44, "RPBE": 1.9, "ωB97M-V": 4.39}, {"member": "2", "note": "[Ni with 2 CH₃] → [vacancy] + Ni(CH₃)₂. In r²SCAN+rVV10 another spin of Ni(CH₃)₂ lies within 0.3 eV, which the other methods didn't calculate and may prefer. In r²SCAN+rVV10 the vacancy can heal by 0.9 eV. HSE06-D3(BJ) is less sure here. Its own record lists a doubt.", "r²SCAN+rVV10": 3.42, "HSE06-D3(BJ)": 2.43, "rev-vdW-DF2": 2.92, "RPBE": 1.11, "ωB97M-V": 2.66}], "agreement": {"margin": 0.03, "all methods but RPBE": {"on_each_member's_sign": {"agree": 2, "disagree": 0}, "on_each_pair's_order": {"agree": 1, "disagree": 0}}, "all methods": {"on_each_member's_sign": {"agree": 2, "disagree": 0}, "on_each_pair's_order": {"agree": 1, "disagree": 0}}, "HSE06-D3(BJ) against r²SCAN+rVV10": {"on_each_member's_sign": {"agree": 2, "disagree": 0}, "on_each_pair's_order": {"agree": 1, "disagree": 0}, "mean_difference": -0.75, "mean_absolute_difference_as_percent_of_the_mean_size": 19.0, "mean_absolute_difference_in_changes_between_members_as_percent_of_their_mean_size": 45.7}, "rev-vdW-DF2 against r²SCAN+rVV10": {"on_each_member's_sign": {"agree": 2, "disagree": 0}, "on_each_pair's_order": {"agree": 1, "disagree": 0}, "mean_difference": -0.765, "mean_absolute_difference_as_percent_of_the_mean_size": 19.4, "mean_absolute_difference_in_changes_between_members_as_percent_of_their_mean_size": 50.5}, "ωB97M-V against r²SCAN+rVV10": {"on_each_member's_sign": {"agree": 2, "disagree": 0}, "on_each_pair's_order": {"agree": 1, "disagree": 0}, "mean_difference": -0.42, "mean_absolute_difference_as_percent_of_the_mean_size": 10.6, "mean_absolute_difference_in_changes_between_members_as_percent_of_their_mean_size": 64.8}, "RPBE against r²SCAN+rVV10": {"on_each_member's_sign": {"agree": 2, "disagree": 0}, "on_each_pair's_order": {"agree": 1, "disagree": 0}, "mean_difference": -2.44, "mean_absolute_difference_as_percent_of_the_mean_size": 61.9, "mean_absolute_difference_in_changes_between_members_as_percent_of_their_mean_size": 24.8}}}, {"quantity": "the energy of the whole removal from this site, in eV", "methods_and_checks": ["A model of a step in thermal atomic layer etching. Materials and reagents are varied systematically, so this pair needn't be a known or workable etch. Each value is the energy of its equation's right side less the left, so a large positive one is a very unfavourable step. What isn't in square brackets is a gas. Each gas is the one written molecule, though some would condense or form dimers, as those of Al and Ga do strongly. Plane-wave PAW DFT, with no zero-point terms. Learned potentials proposed the structures, r²SCAN+rVV10 converged them, and any other method is a single point on those. RPBE has no dispersion term, so can put a state that dispersion binds, as it does a large adsorbed molecule, far too high. This sort missed our check against the temperatures at which chlorosilanes and TiCl₄ begin to etch fluoride powders, which tests only an order. Over 17 cases, the energy of an atom's whole removal from one flat face in r²SCAN+rVV10 put 28 of 38 like pairs (74%) in the measured order, where the mark was 75% and chance gives 50%. Those cases rest on seven slabs, and no other ligand or sort of surface was tested. With two or more ligands on the atom, one search alone can miss a far lower form. "], "members": [{"member": "1", "note": "[surface] + CH₄ → [vacancy] + NiF(CH₃) + HF. In r²SCAN+rVV10 the vacancy can heal by 0.9 eV. HSE06-D3(BJ) is less sure here.", "r²SCAN+rVV10": 6.8, "HSE06-D3(BJ)": 6.26, "rev-vdW-DF2": 5.27, "RPBE": 3.9, "ωB97M-V": 6.72}, {"member": "2", "note": "[surface] + 2 CH₄ → [vacancy] + Ni(CH₃)₂ + 2 HF. In r²SCAN+rVV10 another spin of Ni(CH₃)₂ lies within 0.3 eV, which the other methods didn't calculate and may prefer. The Ni ion's spin changes, on which methods differ much. In r²SCAN+rVV10 the vacancy can heal by 0.9 eV. HSE06-D3(BJ) is less sure here. Its own record lists a doubt.", "r²SCAN+rVV10": 8.0, "HSE06-D3(BJ)": 7.69, "rev-vdW-DF2": 5.76, "RPBE": 4.64, "ωB97M-V": 8.21}], "agreement": {"margin": 0.03, "all methods but RPBE": {"on_each_member's_sign": {"agree": 2, "disagree": 0}, "on_each_pair's_order": {"agree": 1, "disagree": 0}}, "all methods": {"on_each_member's_sign": {"agree": 2, "disagree": 0}, "on_each_pair's_order": {"agree": 1, "disagree": 0}}, "HSE06-D3(BJ) against r²SCAN+rVV10": {"on_each_member's_sign": {"agree": 2, "disagree": 0}, "on_each_pair's_order": {"agree": 1, "disagree": 0}, "mean_difference": -0.425, "mean_absolute_difference_as_percent_of_the_mean_size": 5.7, "mean_absolute_difference_in_changes_between_members_as_percent_of_their_mean_size": 19.2}, "rev-vdW-DF2 against r²SCAN+rVV10": {"on_each_member's_sign": {"agree": 2, "disagree": 0}, "on_each_pair's_order": {"agree": 1, "disagree": 0}, "mean_difference": -1.89, "mean_absolute_difference_as_percent_of_the_mean_size": 25.5, "mean_absolute_difference_in_changes_between_members_as_percent_of_their_mean_size": 59.2}, "ωB97M-V against r²SCAN+rVV10": {"on_each_member's_sign": {"agree": 2, "disagree": 0}, "on_each_pair's_order": {"agree": 1, "disagree": 0}, "mean_difference": 0.065, "mean_absolute_difference_as_percent_of_the_mean_size": 2.0, "mean_absolute_difference_in_changes_between_members_as_percent_of_their_mean_size": 24.2}, "RPBE against r²SCAN+rVV10": {"on_each_member's_sign": {"agree": 2, "disagree": 0}, "on_each_pair's_order": {"agree": 1, "disagree": 0}, "mean_difference": -3.13, "mean_absolute_difference_as_percent_of_the_mean_size": 42.3, "mean_absolute_difference_in_changes_between_members_as_percent_of_their_mean_size": 38.3}}}, {"quantity": "the energy of the whole removal from the bulk crystal, in eV", "methods_and_checks": ["A model of a step in thermal atomic layer etching. Materials and reagents are varied systematically, so this pair needn't be a known or workable etch. Each value is the energy of its equation's right side less the left, so a large positive one is a very unfavourable step. What isn't in square brackets is a gas. Each gas is the one written molecule, though some would condense or form dimers, as those of Al and Ga do strongly. Plane-wave PAW DFT, with no zero-point terms. Learned potentials proposed the structures, r²SCAN+rVV10 converged them, and any other method is a single point on those. RPBE has no dispersion term, so can put a state that dispersion binds, as it does a large adsorbed molecule, far too high. This sort missed our check against the temperatures at which chlorosilanes and TiCl₄ begin to etch fluoride powders, which tests only an order. Over 17 cases, the energy of an atom's whole removal from one flat face in r²SCAN+rVV10 put 28 of 38 like pairs (74%) in the measured order, where the mark was 75% and chance gives 50%. Those cases rest on seven slabs, and no other ligand or sort of surface was tested. With two or more ligands on the atom, one search alone can miss a far lower form. "], "members": [{"member": "1", "note": "[Ni's share of the crystal] + CH₄ → NiF(CH₃) + HF.", "r²SCAN+rVV10": 4.83, "HSE06-D3(BJ)": 4.45, "rev-vdW-DF2": 3.75, "RPBE": 2.81, "ωB97M-V": 4.73}, {"member": "2", "note": "[Ni's share of the crystal] + 2 CH₄ → Ni(CH₃)₂ + 2 HF. In r²SCAN+rVV10 another spin of Ni(CH₃)₂ lies within 0.3 eV, which the other methods didn't calculate and may prefer. The Ni ion's spin changes, on which methods differ much. Its own record lists a doubt.", "r²SCAN+rVV10": 6.04, "HSE06-D3(BJ)": 5.87, "rev-vdW-DF2": 4.24, "RPBE": 3.54, "ωB97M-V": 6.21}], "agreement": {"margin": 0.03, "all methods but RPBE": {"on_each_member's_sign": {"agree": 2, "disagree": 0}, "on_each_pair's_order": {"agree": 1, "disagree": 0}}, "all methods": {"on_each_member's_sign": {"agree": 2, "disagree": 0}, "on_each_pair's_order": {"agree": 1, "disagree": 0}}, "HSE06-D3(BJ) against r²SCAN+rVV10": {"on_each_member's_sign": {"agree": 2, "disagree": 0}, "on_each_pair's_order": {"agree": 1, "disagree": 0}, "mean_difference": -0.275, "mean_absolute_difference_as_percent_of_the_mean_size": 5.1, "mean_absolute_difference_in_changes_between_members_as_percent_of_their_mean_size": 17.4}, "rev-vdW-DF2 against r²SCAN+rVV10": {"on_each_member's_sign": {"agree": 2, "disagree": 0}, "on_each_pair's_order": {"agree": 1, "disagree": 0}, "mean_difference": -1.44, "mean_absolute_difference_as_percent_of_the_mean_size": 26.5, "mean_absolute_difference_in_changes_between_members_as_percent_of_their_mean_size": 59.5}, "ωB97M-V against r²SCAN+rVV10": {"on_each_member's_sign": {"agree": 2, "disagree": 0}, "on_each_pair's_order": {"agree": 1, "disagree": 0}, "mean_difference": 0.035, "mean_absolute_difference_as_percent_of_the_mean_size": 2.5, "mean_absolute_difference_in_changes_between_members_as_percent_of_their_mean_size": 22.3}, "RPBE against r²SCAN+rVV10": {"on_each_member's_sign": {"agree": 2, "disagree": 0}, "on_each_pair's_order": {"agree": 1, "disagree": 0}, "mean_difference": -2.26, "mean_absolute_difference_as_percent_of_the_mean_size": 41.6, "mean_absolute_difference_in_changes_between_members_as_percent_of_their_mean_size": 39.7}}}, {"quantity": "the energy to take up the last ligand from another reagent, in eV", "methods_and_checks": ["A model of a step in thermal atomic layer etching. Materials and reagents are varied systematically, so this pair needn't be a known or workable etch. Each value is the energy of its equation's right side less the left, so a large positive one is a very unfavourable step. What isn't in square brackets is a gas. Each gas is the one written molecule, though some would condense or form dimers, as those of Al and Ga do strongly. Plane-wave PAW DFT, with no zero-point terms. Learned potentials proposed the structures, r²SCAN+rVV10 converged them, and any other method is a single point on those. RPBE has no dispersion term, so can put a state that dispersion binds, as it does a large adsorbed molecule, far too high. This sort missed our check against the temperatures at which chlorosilanes and TiCl₄ begin to etch fluoride powders, which tests only an order. Over 17 cases, the energy of an atom's whole removal from one flat face in r²SCAN+rVV10 put 28 of 38 like pairs (74%) in the measured order, where the mark was 75% and chance gives 50%. Those cases rest on seven slabs, and no other ligand or sort of surface was tested. With two or more ligands on the atom, one search alone can miss a far lower form. "], "members": [{"member": "1", "note": "[surface] + Al(CH₃)₃ → [Ni with 1 CH₃] + AlF(CH₃)₂.", "r²SCAN+rVV10": 0.15, "HSE06-D3(BJ)": 0.27, "rev-vdW-DF2": -0.27, "RPBE": -0.06, "ωB97M-V": 0.22}, {"member": "2", "note": "[Ni with 1 CH₃] + Al(CH₃)₃ → [Ni with 2 CH₃] + AlF(CH₃)₂. The Ni ion's spin changes, on which methods differ much. HSE06-D3(BJ) is less sure here. Its own record lists a doubt.", "r²SCAN+rVV10": 0.09, "HSE06-D3(BJ)": 0.91, "rev-vdW-DF2": -1.09, "RPBE": -0.54, "ωB97M-V": 1.1}], "agreement": {"margin": 0.03, "all methods but RPBE": {"on_each_member's_sign": {"agree": 0, "disagree": 2}, "on_each_pair's_order": {"agree": 0, "disagree": 1}}, "all methods": {"on_each_member's_sign": {"agree": 0, "disagree": 2}, "on_each_pair's_order": {"agree": 0, "disagree": 1}}, "HSE06-D3(BJ) against r²SCAN+rVV10": {"on_each_member's_sign": {"agree": 2, "disagree": 0}, "on_each_pair's_order": {"agree": 0, "disagree": 1}, "mean_difference": 0.47, "mean_absolute_difference_as_percent_of_the_mean_size": 391.7, "mean_absolute_difference_in_changes_between_members_as_percent_of_their_mean_size": 1166.7}, "rev-vdW-DF2 against r²SCAN+rVV10": {"on_each_member's_sign": {"agree": 0, "disagree": 2}, "on_each_pair's_order": {"agree": 1, "disagree": 0}, "mean_difference": -0.8, "mean_absolute_difference_as_percent_of_the_mean_size": 666.7, "mean_absolute_difference_in_changes_between_members_as_percent_of_their_mean_size": 1266.7}, "ωB97M-V against r²SCAN+rVV10": {"on_each_member's_sign": {"agree": 2, "disagree": 0}, "on_each_pair's_order": {"agree": 0, "disagree": 1}, "mean_difference": 0.54, "mean_absolute_difference_as_percent_of_the_mean_size": 450.0, "mean_absolute_difference_in_changes_between_members_as_percent_of_their_mean_size": 1566.7}, "RPBE against r²SCAN+rVV10": {"on_each_member's_sign": {"agree": 0, "disagree": 2}, "on_each_pair's_order": {"agree": 1, "disagree": 0}, "mean_difference": -0.42, "mean_absolute_difference_as_percent_of_the_mean_size": 350.0, "mean_absolute_difference_in_changes_between_members_as_percent_of_their_mean_size": 700.0}}}, {"quantity": "the energy of the whole removal from this site by that reagent, in eV", "methods_and_checks": ["A model of a step in thermal atomic layer etching. Materials and reagents are varied systematically, so this pair needn't be a known or workable etch. Each value is the energy of its equation's right side less the left, so a large positive one is a very unfavourable step. What isn't in square brackets is a gas. Each gas is the one written molecule, though some would condense or form dimers, as those of Al and Ga do strongly. Plane-wave PAW DFT, with no zero-point terms. Learned potentials proposed the structures, r²SCAN+rVV10 converged them, and any other method is a single point on those. RPBE has no dispersion term, so can put a state that dispersion binds, as it does a large adsorbed molecule, far too high. This sort missed our check against the temperatures at which chlorosilanes and TiCl₄ begin to etch fluoride powders, which tests only an order. Over 17 cases, the energy of an atom's whole removal from one flat face in r²SCAN+rVV10 put 28 of 38 like pairs (74%) in the measured order, where the mark was 75% and chance gives 50%. Those cases rest on seven slabs, and no other ligand or sort of surface was tested. With two or more ligands on the atom, one search alone can miss a far lower form. "], "members": [{"member": "1", "note": "[surface] + Al(CH₃)₃ → [vacancy] + NiF(CH₃) + AlF(CH₃)₂. In r²SCAN+rVV10 the vacancy can heal by 0.9 eV. HSE06-D3(BJ) is less sure here.", "r²SCAN+rVV10": 4.63, "HSE06-D3(BJ)": 4.23, "rev-vdW-DF2": 3.17, "RPBE": 1.84, "ωB97M-V": 4.6}, {"member": "2", "note": "[surface] + 2 Al(CH₃)₃ → [vacancy] + Ni(CH₃)₂ + 2 AlF(CH₃)₂. In r²SCAN+rVV10 another spin of Ni(CH₃)₂ lies within 0.3 eV, which the other methods didn't calculate and may prefer. The Ni ion's spin changes, on which methods differ much. In r²SCAN+rVV10 the vacancy can heal by 0.9 eV. HSE06-D3(BJ) is less sure here. Its own record lists a doubt.", "r²SCAN+rVV10": 3.66, "HSE06-D3(BJ)": 3.61, "rev-vdW-DF2": 1.55, "RPBE": 0.52, "ωB97M-V": 3.98}], "agreement": {"margin": 0.03, "all methods but RPBE": {"on_each_member's_sign": {"agree": 2, "disagree": 0}, "on_each_pair's_order": {"agree": 1, "disagree": 0}}, "all methods": {"on_each_member's_sign": {"agree": 2, "disagree": 0}, "on_each_pair's_order": {"agree": 1, "disagree": 0}}, "HSE06-D3(BJ) against r²SCAN+rVV10": {"on_each_member's_sign": {"agree": 2, "disagree": 0}, "on_each_pair's_order": {"agree": 1, "disagree": 0}, "mean_difference": -0.225, "mean_absolute_difference_as_percent_of_the_mean_size": 5.4, "mean_absolute_difference_in_changes_between_members_as_percent_of_their_mean_size": 36.1}, "rev-vdW-DF2 against r²SCAN+rVV10": {"on_each_member's_sign": {"agree": 2, "disagree": 0}, "on_each_pair's_order": {"agree": 1, "disagree": 0}, "mean_difference": -1.79, "mean_absolute_difference_as_percent_of_the_mean_size": 43.1, "mean_absolute_difference_in_changes_between_members_as_percent_of_their_mean_size": 67.0}, "ωB97M-V against r²SCAN+rVV10": {"on_each_member's_sign": {"agree": 2, "disagree": 0}, "on_each_pair's_order": {"agree": 1, "disagree": 0}, "mean_difference": 0.145, "mean_absolute_difference_as_percent_of_the_mean_size": 4.2, "mean_absolute_difference_in_changes_between_members_as_percent_of_their_mean_size": 36.1}, "RPBE against r²SCAN+rVV10": {"on_each_member's_sign": {"agree": 2, "disagree": 0}, "on_each_pair's_order": {"agree": 1, "disagree": 0}, "mean_difference": -2.96, "mean_absolute_difference_as_percent_of_the_mean_size": 71.5, "mean_absolute_difference_in_changes_between_members_as_percent_of_their_mean_size": 36.1}}}]}